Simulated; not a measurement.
{"formula": "SrCoNiP2", "space_group": "I-4m2", "property": "phonon-limited electrical resistivity", "method": {"name": "An attempt at harmonic phonons and their coupling to each spin's electrons by linear response in PBEsol, without spin–orbit coupling", "program": "dft", "known_error": "It leaves out magnons and disorder of the spins, and in our tests it gave 0.24 to 0.79 times the measured resistivities of seven magnets that are ordered at 300 K, and Fe's current a polarisation of 21%, against 77% measured in a film (arXiv:2412.20531)."}, "notes": ["It's in PBEsol since we don't run r²SCAN's linear response on magnets.", "The remaining notes are on the crystal's structure and ground state.", "r²SCAN puts the magnetic metals Cr, Fe and Co too low in energy beside many of their compounds, so one that has been made can seem unstable, most of all where that element is among its competing phases.", "r²SCAN can give a metal moments that are too large, or that the real one lacks, and can choose the wrong order."], "caution": "The crystal's structure or ground state is in some doubt; see the notes after the results.", "structure": {"cell": {"a": 3.803, "c": 11.517}, "sites": [["Sr", "2a", 0, 0, 0], ["Co", "2c", 0, 0.5, 0.25], ["Ni", "2d", 0, 0.5, 0.75], ["P", "4e", 0, 0, 0.3507]], "relaxed_in": "r²SCAN", "starting_structure": "a calculated one from the Alexandria database"}, "values": {"resistivity_300K_microohm_cm": null}, "ground_state": {"method": "r²SCAN", "program": "dft", "energy_above_hull_meV_per_atom": 6, "magnetic_order": "antiferromagnetic", "kind_of_order_is_decided_in_this_method": false}, "notes_on_the_results": {"notes": ["No value is given. PBEsol loses its moments, so the response would be of another state than the ground state's. Either state may be the real one.", "The remaining notes are on the crystal's structure and ground state.", "The magnetic order is undecided, since the lowest states are too close to rank with confidence."]}, "run_times": {"this_property": ["PBEsol single point, 3 runs (10 atoms): from 13 s (50 k-points, spin-polarised) to 67 s (588 k-points, spin-polarised) on 4 vCPUs (Intel Xeon), summing to 1.9 min.", "PBEsol relaxation (10 atoms, 256 k-points, spin-polarised, 5 steps): 14 s on 16 vCPUs (Intel Xeon).", "Together these used 11 vCPU-minutes."]}}